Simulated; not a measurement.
{"formula": "NaCoO2", "space_group": "R-3m", "property": "phonon spectrum", "method": {"name": "harmonic phonons by finite displacements in r²SCAN+U", "program": "The DFT code for the forces and phonopy 4.13 for the interpolation, with our own scripts for the force constants and sums", "known_error": "In our tests of r²SCAN on insulators without moments, the highest optical frequency at Γ, without any longitudinal shift, was typically 1.3% from the measured one (91 crystals) and the entropy at 298 K 1.2% (62), with nine in ten within about 6 and 4%, but one soft polar mode was 30% too low."}, "notes": ["The force constants are from frozen waves at 8 distinct wavevectors, on a superlattice that is at least 11 Å across.", "The LO–TO splitting is from Born charges and ε∞ found by perturbation theory with r²SCAN+U.", "The optical frequencies at Γ are without the shift of the longitudinal modes.", "The sums over the modes are given whether or not the crystal survives to each temperature, and leave out anharmonicity and thermal expansion.", "An instability between the calculated wavevectors could be missed, as could a weak one to a uniform strain.", "The Debye temperature is that of a Debye spectrum with the same mean frequency, and can lie far from the usual one, which rests on the sound waves.", "The dispersion's lines are in the reciprocal axes of the conventional cell, and run from Γ up to the wave that doubles the primitive cell. A point with * is interpolated, which is least sure for the lowest branches, and can make a real mode imaginary. At ζ = 0 the longitudinal modes have their shift for that direction.", "Wavevectors q are in the reciprocal axes of the conventional cell.", "The remaining notes are on the crystal's structure and ground state.", "In a compound of low-spin Fe, Co or Ni without moments, the gap in r²SCAN+U can be too wide as well as too narrow."], "values": {"has_imaginary_modes": false, "highest_frequency_cm-1": 680, "optical_frequencies_at_gamma_cm-1": [206, 206, 318, 505, 505, 555, 555, 604, 614], "highest_longitudinal_frequency_at_gamma_cm-1": 680, "frequencies_at_zone_boundary_cm-1": {"q = (0, 0, 3/2)": [96, 96, 168, 180, 180, 310, 508, 508, 554, 554, 622, 666], "q = (0, 1/2, 1)": [204, 233, 278, 303, 327, 427, 459, 483, 531, 544, 565, 603], "q = (1/2, 0, 1/2)": [205, 251, 294, 301, 310, 420, 476, 490, 525, 537, 565, 599]}, "dispersion_cm-1": {"(ζ, 0, 0)": {"ζ = 0": [0, 0, 0, 206, 212, 318, 505, 505, 555, 604, 614, 680], "ζ = 3/8*": [199, 237, 271, 273, 298, 375, 489, 506, 522, 546, 570, 623], "ζ = 3/4": [155, 161, 231, 246, 280, 313, 508, 516, 530, 560, 592, 633], "ζ = 9/8*": [124, 128, 164, 187, 223, 301, 511, 511, 545, 569, 620, 657], "ζ = 3/2": [204, 233, 278, 303, 327, 427, 459, 483, 531, 544, 565, 603]}, "(ζ, ζ, 0)": {"ζ = 0": [0, 0, 0, 206, 212, 318, 505, 505, 555, 604, 614, 680], "ζ = 1/6*": [156, 207, 249, 267, 281, 307, 506, 524, 525, 564, 576, 637], "ζ = 1/4": [223, 247, 284, 288, 330, 393, 491, 496, 532, 542, 550, 605], "ζ = 1/3*": [245, 268, 271, 301, 392, 393, 475, 500, 504, 541, 547, 601], "ζ = 1/2": [204, 233, 278, 303, 327, 427, 459, 483, 531, 544, 565, 603]}, "(0, 0, ζ)": {"ζ = 0": [0, 0, 0, 206, 206, 371, 505, 505, 555, 555, 604, 673], "ζ = 3/8*": [33, 33, 56, 203, 203, 364, 506, 506, 555, 555, 607, 672], "ζ = 3/4*": [63, 63, 109, 195, 195, 344, 507, 507, 554, 554, 613, 670], "ζ = 9/8*": [87, 87, 150, 185, 185, 322, 508, 508, 554, 554, 620, 667], "ζ = 3/2": [96, 96, 168, 180, 180, 310, 508, 508, 554, 554, 622, 666]}}, "density_of_states": {"bin_width_cm-1": 40, "percent_of_modes": [0, 0, 1, 2, 4, 10, 12, 11, 3, 2, 3, 2, 15, 18, 6, 8, 2]}, "mean_frequency_cm-1": 404, "mean_frequency_by_element_cm-1": {"Na": 252, "Co": 346, "O": 509}, "debye_temperature_of_the_mean_frequency_K": 775, "widest_gap_cm-1": 32, "branch_groups": [{"branches": 6, "range_cm-1": [0, 427], "kinetic_energy_percent": {"Na": 49, "Co": 38, "O": 12}}, {"branches": 6, "range_cm-1": [459, 680], "kinetic_energy_percent": {"O": 88, "Co": 12}}], "zero_point_energy_meV_per_atom": 75.1, "vibrational_free_energy_meV_per_atom": {"50 K": 75, "100 K": 75, "200 K": 69, "298 K": 58, "600 K": -12, "1000 K": -159}, "vibrational_entropy_J_per_K_mol_atoms": {"50 K": 0.3, "100 K": 2.0, "200 K": 8.2, "298 K": 14.5, "600 K": 29.1, "1000 K": 41.1}, "isochoric_heat_capacity_J_per_K_mol_atoms": {"50 K": 0.9, "100 K": 4.9, "200 K": 13.3, "298 K": 18.1, "600 K": 22.9, "1000 K": 24.2}, "isochoric_specific_heat_at_298_K_J_per_g_K": 0.635, "mean_on_site_force_constant_N_per_m": {"Na": 91, "Co": 480, "O": 256}, "rms_displacement_along_one_axis_at_298_K_Å": {"Na": 0.081, "Co": 0.049, "O": 0.062}, "rms_displacement_along_one_axis_at_0_K_Å": {"Na": 0.056, "Co": 0.032, "O": 0.048}, "rms_displacement_by_axis_at_298_K_Å": {"Na": {"c": 0.079, "perpendicular to c": 0.082}, "Co": {"c": 0.054, "perpendicular to c": 0.046}, "O": {"c": 0.064, "perpendicular to c": 0.06}}}, "measured": ["The measured highest Raman-active phonon that isn't an LO mode is 586 cm⁻¹, at room temperature, by Raman scattering, on a polycrystal (Yang et al., arXiv:cond-mat/0602489, 2006).", "A measured frequency includes anharmonicity, which a harmonic one leaves out, and a mode that the measurement doesn't see can lie higher.", "Measured: highest zone-centre phonon 586 cm⁻¹ (powder, Raman scattering).", "Measured: highest zone-centre phonon 586.4 cm⁻¹ (alpha, three-layer hexagonal cell, powder, 300 K, Raman)."], "structure": {"cell": {"a": 2.88, "c": 15.543}, "sites": [["Na", "3a", 0, 0, 0], ["Co", "3b", 0, 0, 0.5], ["O", "6c", 0, 0, 0.2305]], "relaxed_in": "r²SCAN+U (U = 2.3 eV on Co)", "starting_structure": "a calculated one from the Materials Project"}, "ground_state": {"method": "r²SCAN+U", "program": "dft", "energy_above_hull_meV_per_atom": 0, "magnetic_order": "none"}, "notes_on_the_results": {"notes": ["The zone's boundary is listed only where a wave doubles the cell. The softest mode there has 69% of its kinetic energy on Co and 31% on O, and moves the atoms mostly perpendicular to c. Co moves furthest."]}, "run_times": {"this_property": ["r²SCAN+U single point, 34 runs: from 6 s (4 atoms, 512 k-points) to 40 s (16 atoms, 128 k-points) on 4 vCPUs (AMD EPYC), summing to 14 min.", "r²SCAN+U DFPT permittivity and Born charges with their ground state (4 atoms, 400 k-points): 36 s on 4 vCPUs (AMD EPYC).", "phonopy, phonon spectrum and thermal properties from given force constants (4 atoms): 3 s on 4 vCPUs (AMD EPYC).", "phonopy, phonon density of states from given force constants (4 atoms): 3 s on 4 vCPUs (AMD EPYC).", "phonopy, phonon dispersion from given force constants (4 atoms): 2 s on 4 vCPUs (AMD EPYC).", "Together these used 61 vCPU-minutes."]}}